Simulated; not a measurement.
{"formula": "KYTi2O6", "space_group": "C2/c", "property": "band gap", "method": {"name": "HSE06, without phonons or spin–orbit coupling, but for the values that name the coupling", "program": "dft"}, "notes": ["HSE06's band edges were sought on its k-mesh, at points where the ground state's bands lie at or near their edges, and where its own levels pointed to a narrower gap. So a place that symmetry doesn't fix is usually taken from those bands, and is only rough.", "Coordinates of k are in the reciprocal axes of the conventional cell."], "structure": {"cell": {"a": 10.625, "b": 9.902, "c": 6.022, "beta": 105.89}, "sites": [["K", "4e", 0, 0.1888, 0.25], ["Y", "4e", 0, 0.5965, 0.25], ["Ti", "8f", 0.2105, 0.0882, 0.7831], ["O", "8f", 0.1112, 0.422, 0.1293], ["O", "8f", 0.147, 0.2522, 0.7152], ["O", "8f", 0.1505, 0.0129, 0.0165]], "relaxed_in": "r²SCAN", "starting_structure": "a calculated one from the Alexandria database"}, "values": {"band_gap_eV": 5.72, "gap_type": "indirect", "valence_top_at": "Γ", "conduction_bottom_at": "near k = (0.18, 0, 0.4)", "least_direct_gap_eV": 5.86, "least_direct_gap_at": "near k = (0.1, 0, 0.33)", "band_gap_with_spin_orbit_eV": 5.72}, "ground_state": {"method": "r²SCAN", "program": "dft", "energy_above_hull_meV_per_atom": 20, "band_gap_eV": 4.5, "magnetic_order": "none"}, "notes_on_the_results": {"notes": ["Spin–orbit coupling doesn't change the gap in r²SCAN on this structure, and so is taken not to change HSE06's."], "on_the_method": {"known_error": "In our tests on 35 oxides of early transition metals to which it gave over 4 eV, HSE06's gap was always wider than the measured one, mostly an edge of absorption, by 1.0 eV on average."}}, "run_times": {"this_property": ["HSE06 single point with band energies (20 atoms, 18 k-points, bands at 7 k-points): 25 s on 16 vCPUs (Intel Xeon).", "r²SCAN+SOC single point with band energies (20 atoms, 36 k-points, with a search for the band edges over many further k-points): 17 s on 16 vCPUs (Intel Xeon).", "Together these used 11 vCPU-minutes.", "Of these, the runs added for a study of the band edges with spin–orbit coupling (methods run: r²SCAN+SOC) used 4.5 vCPU-minutes.", "A calculation may also rest on runs that weren't added for it."]}}